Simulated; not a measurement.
{"formula": "RbCr3S5", "space_group": "C2/m", "property": "electric field gradients and quadrupole couplings", "method": {"name": "r²SCAN", "program": "dft", "known_error": "In our tests on 74 crystals, none a known magnet or with a U, 83 quadrupole couplings lay typically 10% from the measured ones, but small ones can be far off, and in four salts with nearly degenerate d orbitals Fe's Mössbauer splittings were mostly 1.6 to 3 times too large."}, "notes": ["The gradients are for atoms at rest. Vzz is the tensor's principal value of largest size. A coupling is the size of eQVzz/h, for the isotope's tabulated quadrupole moment Q (Stone, IAEA, INDC(NDS)-0833, 2021). A site's number counts its element's sites in the structure's order.", "The remaining notes are on the crystal's structure and ground state.", "r²SCAN can choose the wrong magnetic order, or give one to a crystal that really has none."], "caution": "The crystal's structure or ground state is in some doubt; see the notes after the results.", "values": {"sites": {"Rb": {"Vzz_1e21_V_per_m2": -5.85, "asymmetry": 0.75, "Vzz_axis": "at 33° to its shortest bond (to S)", "isotope": "87Rb", "quadrupole_coupling_size_MHz": 18.9, "highest_NQR_line_MHz": 10.3}, "Cr1": {"Vzz_1e21_V_per_m2": 3.76, "asymmetry": 0.35, "isotope": "53Cr", "quadrupole_coupling_size_MHz": 13.6, "highest_NQR_line_MHz": 6.95}, "Cr2": {"Vzz_1e21_V_per_m2": -0.78, "asymmetry": 0.69, "isotope": "53Cr", "quadrupole_coupling_size_MHz": 2.84, "highest_NQR_line_MHz": 1.53}, "Cr3": {"Vzz_1e21_V_per_m2": -1.41, "asymmetry": 0.14, "isotope": "53Cr", "quadrupole_coupling_size_MHz": 5.12, "highest_NQR_line_MHz": 2.57}, "Cr4": {"Vzz_1e21_V_per_m2": -2.78, "asymmetry": 0.0, "isotope": "53Cr", "quadrupole_coupling_size_MHz": 10.1, "highest_NQR_line_MHz": 5.04}, "S1": {"Vzz_1e21_V_per_m2": -3.25, "asymmetry": 0.35, "isotope": "33S", "quadrupole_coupling_size_MHz": 5.45, "highest_NQR_line_MHz": 2.78}, "S2": {"Vzz_1e21_V_per_m2": -2.38, "asymmetry": 0.36, "isotope": "33S", "quadrupole_coupling_size_MHz": 3.99, "highest_NQR_line_MHz": 2.04}, "S3": {"Vzz_1e21_V_per_m2": -3.13, "asymmetry": 0.45, "isotope": "33S", "quadrupole_coupling_size_MHz": 5.25, "highest_NQR_line_MHz": 2.71}, "S4": {"Vzz_1e21_V_per_m2": -3.01, "asymmetry": 0.65, "isotope": "33S", "quadrupole_coupling_size_MHz": 5.05, "highest_NQR_line_MHz": 2.69}, "S5": {"Vzz_1e21_V_per_m2": 3.29, "asymmetry": 0.72, "isotope": "33S", "quadrupole_coupling_size_MHz": 5.52, "highest_NQR_line_MHz": 2.99}}}, "structure": {"cell": {"a": 19.538, "b": 3.533, "c": 12.197, "beta": 123.03}, "sites": [["Rb", "4i", 0.246, 0, 0.3332], ["Cr", "2a", 0, 0, 0], ["Cr", "2c", 0, 0, 0.5], ["Cr", "4i", 0.3363, 0, 0.1112], ["Cr", "4i", 0.486, 0, 0.731], ["S", "4i", 0.0755, 0, 0.8936], ["S", "4i", 0.0912, 0, 0.4175], ["S", "4i", 0.2427, 0, 0.8836], ["S", "4i", 0.4207, 0, 0.8476], ["S", "4i", 0.425, 0, 0.3494]], "relaxed_in": "r²SCAN", "starting_structure": "a calculated one from the Materials Project"}, "ground_state": {"method": "r²SCAN", "program": "dft", "energy_above_hull_meV_per_atom": 0, "magnetic_order": "antiferromagnetic", "kind_of_order_is_decided_in_this_method": false}, "notes_on_the_results": {"notes": ["The gradients are those of the magnetic state, whose order, uneven filling of the orbitals or slight distortion can give a site a gradient or an asymmetry that the structure's symmetry forbids. Where it makes a site's atoms differ, the largest is given. Vzz runs from −1.41 to −1.30 at Cr3, from −3.25 to −3.03 at S1, from −2.38 to −2.00 at S2 and from −3.01 to −2.86 at S4. An NQR line leaves out the hyperfine field of that order, which would split it.", "The remaining notes are on the crystal's structure and ground state.", "The magnetic order is undecided, since the lowest states are too close to rank with confidence.", "In its magnetic order, a distortion shifts atoms by up to 0.03 Å, which is averaged out in the structure that is given.", "Without a U, the gap in r²SCAN of a compound with moments on an open d shell can be several times too narrow."]}, "run_times": {"this_property": ["r²SCAN single point with electric field gradients (36 atoms, 90 k-points, spin-polarised): 2.5 min on 16 vCPUs (AMD EPYC)."]}}